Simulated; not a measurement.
{"material": "amorphous Sc₀.₈Al₀.₂O₁.₅ on Si", "family": "amorphous insulators on silicon, germanium and other cubic channels", "design": {"channel": "Si", "host": "Sc", "guest": "Al", "share": 0.2, "nitrogen": 0}, "what": "one cell of amorphous Sc₀.₈Al₀.₂O₁.₅", "formula": "Al9Sc35O66", "method": "Quenched from the melt with the learned potential PET-MAD, which also gave the vibrations, and relaxed with its cell in r²SCAN (our DFT code). The gap with vibrations is from one snapshot, so its difference from the gap at rest is noisy. A gap is at Γ. It passes over one filled level for every 20 anions, and up to as many empty ones that are spread over fewer than ten atoms. Our DFT code is version 0.2.0, and VASP is version 6.6.1, in our patched build r10. PET-MAD gives forces in two ways, as the gradient of its energy and by a quicker direct prediction, which needn't agree with it. This cell was quenched with the gradient, and the glasses in the method's own check against measurements with the direct forces. The optical permittivity is from r²SCAN in VASP.", "check_against_measurements": {"summary": "This method failed its check, against internal photoemission from one group on 12 channels and photoemission from seven groups on silicon. Between channels, a change in the insulator's conduction edge over the channel's valence edge was 0.68 eV off (root mean square), where 0.5 was allowed and predicting no change gives 0.70. A change of insulator was 0.69 eV off for electrons, against 0.64, and 0.87 for holes, against 0.92. Without silica, both were about twice as far off as predicting no change. Against internal photoemission, the conduction edges of insulators other than silica lay 0.5 eV too low on silicon, on average, and 0.5 eV too high on germanium. Barriers for holes were 0.7 eV too high on average, and Al₂O₃'s and HfO₂'s on silicon 0.9 to 2.3 eV too high. Nine of the alloy channels weren't compared, SiGe among them. The channel's gap, which the barrier for electrons subtracts, is unchecked, as are the density, the permittivity and the bonds.", "properties": {}}, "caveats": ["By our own rule, a cell is partly crystallised if its cations' strongest Bragg peak is over half a perfect crystal's. Glassy ones have 0.15 to 0.4 of it, and some lie between.", "The hybrid's gaps of these glasses can miss those of real films by about 2 eV either way. Silica's is 9.9 eV against a measured 8.9 (Afanas'ev and Stesmans, 2000)."], "quench_ps": 14.1, "partly_crystallised": false, "density_g_cm3": 3.526, "optical_permittivity_zz": 3.872, "gap_ev": {"r2scan": 4.513, "hse06": 5.694, "dielectric_dependent_pbe0": 6.532, "dielectric_dependent_pbe0_with_vibrations": 6.241}, "cations": {"Al": {"anions_around": 4.556, "median_bond_angstrom": 1.8}, "Sc": {"anions_around": 5.8, "median_bond_angstrom": 2.104}}, "largest_force_left_ev_angstrom": 0.035, "structure_from_learned_potential": {"lattice_angstrom": [[11.052, 0.0, 0.0], [0.0, 11.052, 0.0], [0.0, 0.0, 11.052]], "sites_fractional": [["Sc", 0.2139, 0.0601, 0.5405], ["O", 0.5944, 0.4231, 0.8295], ["O", 0.6907, 0.5719, 0.4054], ["Sc", 0.0481, 0.6306, 0.2872], ["Sc", 0.5996, 0.8121, 0.9135], ["Sc", 0.3065, 0.8488, 0.2714], ["O", 0.6442, 0.9643, 0.0136], ["Sc", 0.6859, 0.5194, 0.2271], ["Sc", 0.2682, 0.838, 0.7568], ["O", 0.9013, 0.3877, 0.813], ["Al", 0.3761, 0.3059, 0.4979], ["O", 0.1283, 0.788, 0.219], ["Sc", 0.9993, 0.9296, 0.2883], ["Sc", 0.2451, 0.1752, 0.2678], ["Sc", 0.9461, 0.1405, 0.4761], ["Sc", 0.3227, 0.5298, 0.2761], ["O", 0.9968, 0.6543, 0.0083], ["Sc", 0.4803, 0.0534, 0.3471], ["Sc", 0.0309, 0.817, 0.5786], ["O", 0.6537, 0.7994, 0.7395], ["O", 0.9571, 0.1798, 0.6577], ["O", 0.1591, 0.5317, 0.3996], ["O", 0.7915, 0.0259, 0.8266], ["Sc", 0.3669, 0.1102, 0.7625], ["O", 0.422, 0.2726, 0.6573], ["O", 0.8209, 0.777, 0.8998], ["Al", 0.8052, 0.727, 0.7325], ["O", 0.1146, 0.4343, 0.6368], ["O", 0.4422, 0.8231, 0.803], ["O", 0.4934, 0.214, 0.4387], ["O", 0.3808, 0.4581, 0.4566], ["O", 0.9281, 0.5424, 0.4811], ["O", 0.538, 0.6425, 0.92], ["Sc", 0.5394, 0.7141, 0.3835], ["Sc", 0.2008, 0.7122, 0.0619], ["Sc", 0.445, 0.2854, 0.0821], ["O", 0.7414, 0.3508, 0.2696], ["O", 0.7092, 0.8296, 0.3718], ["O", 0.1966, 0.1604, 0.7069], ["O", 0.5453, 0.0601, 0.7302], ["Sc", 0.8505, 0.9607, 0.9813], ["O", 0.3674, 0.5511, 0.7157], ["O", 0.1927, 0.7129, 0.6228], ["O", 0.707, 0.3396, 0.556], ["Sc", 0.9543, 0.4665, 0.9664], ["Sc", 0.7387, 0.1906, 0.1828], ["O", 0.3446, 0.9689, 0.6315], ["O", 0.0607, 0.9927, 0.4737], ["Sc", 0.0626, 0.2935, 0.7577], ["O", 0.8494, 0.7961, 0.592], ["Al", 0.6557, 0.4125, 0.9783], ["O", 0.221, 0.193, 0.0713], ["O", 0.2983, 0.0074, 0.3663], ["Al", 0.507, 0.6156, 0.0806], ["O", 0.0414, 0.1611, 0.8899], ["O", 0.9712, 0.3163, 0.4349], ["Sc", 0.5998, 0.1812, 0.5872], ["O", 0.7782, 0.5027, 0.0268], ["O", 0.3057, 0.8775, 0.0926], ["O", 0.0196, 0.3479, 0.0837], ["O", 0.8505, 0.8636, 0.1465], ["O", 0.5509, 0.4556, 0.0879], ["O", 0.2582, 0.997, 0.8692], ["Sc", 0.6611, 0.8885, 0.1905], ["O", 0.6535, 0.0585, 0.2765], ["O", 0.8633, 0.0365, 0.3506], ["O", 0.9898, 0.7736, 0.3997], ["O", 0.4142, 0.1278, 0.1864], ["O", 0.7264, 0.5871, 0.705], ["Sc", 0.4164, 0.3996, 0.7936], ["Sc", 0.8042, 0.4132, 0.4317], ["Sc", 0.8254, 0.6949, 0.4364], ["Sc", 0.8307, 0.6925, 0.0783], ["O", 0.1743, 0.7275, 0.8749], ["O", 0.5157, 0.5902, 0.2542], ["Al", 0.1055, 0.0318, 0.8234], ["Sc", 0.3276, 0.0426, 0.0339], ["O", 0.3189, 0.3573, 0.2064], ["Al", 0.7258, 0.9872, 0.4247], ["O", 0.6417, 0.7203, 0.1058], ["Al", 0.0068, 0.7636, 0.8873], ["O", 0.7731, 0.085, 0.5551], ["O", 0.0217, 0.9209, 0.9261], ["O", 0.2424, 0.2266, 0.4514], ["Al", 0.8202, 0.1215, 0.7074], ["Sc", 0.2002, 0.3961, 0.0575], ["O", 0.3419, 0.699, 0.3736], ["Sc", 0.0348, 0.1715, 0.0717], ["O", 0.9758, 0.685, 0.7492], ["O", 0.6469, 0.2549, 0.0283], ["Sc", 0.6299, 0.1163, 0.8893], ["O", 0.4469, 0.1473, 0.9319], ["O", 0.4936, 0.8681, 0.2779], ["O", 0.353, 0.6323, 0.1023], ["O", 0.353, 0.3752, 0.9547], ["Sc", 0.5453, 0.6369, 0.735], ["O", 0.1044, 0.9299, 0.6996], ["O", 0.1579, 0.5482, 0.1604], ["O", 0.8622, 0.6128, 0.2418], ["Sc", 0.1376, 0.5796, 0.7504], ["Sc", 0.3232, 0.6118, 0.5353], ["Al", 0.0577, 0.4446, 0.4883], ["O", 0.8611, 0.1145, 0.0827], ["O", 0.1259, 0.451, 0.8844], ["O", 0.0875, 0.0833, 0.2319], ["Sc", 0.7482, 0.4062, 0.72], ["O", 0.7059, 0.2245, 0.7542], ["O", 0.4889, 0.715, 0.566], ["O", 0.577, 0.9934, 0.4966], ["Sc", 0.5207, 0.8959, 0.6444]]}, "structure_after_r2scan": {"lattice_angstrom": [[11.293, -0.083, 0.065], [-0.083, 10.854, 0.007], [0.065, 0.007, 11.036]], "sites_fractional": [["Sc", 0.2153, 0.0513, 0.538], ["O", 0.5953, 0.4308, 0.8265], ["O", 0.6919, 0.571, 0.4041], ["Sc", 0.0452, 0.6275, 0.2726], ["Sc", 0.5791, 0.8229, 0.9131], ["Sc", 0.3172, 0.8399, 0.265], ["O", 0.6424, 0.9673, 0.0163], ["Sc", 0.6825, 0.5205, 0.2281], ["Sc", 0.266, 0.8378, 0.7564], ["O", 0.9045, 0.3887, 0.8066], ["Al", 0.3721, 0.3027, 0.4996], ["O", 0.1311, 0.7884, 0.2169], ["Sc", 0.0054, 0.9258, 0.292], ["Sc", 0.2468, 0.1709, 0.2689], ["Sc", 0.9478, 0.1336, 0.4762], ["Sc", 0.3151, 0.531, 0.2844], ["O", 0.9946, 0.6503, 0.0094], ["Sc", 0.4829, 0.0534, 0.3424], ["Sc", 0.0315, 0.8106, 0.5784], ["O", 0.6514, 0.8029, 0.7481], ["O", 0.9566, 0.1698, 0.6593], ["O", 0.1419, 0.5251, 0.3855], ["O", 0.7843, 0.0263, 0.8254], ["Sc", 0.3671, 0.1091, 0.756], ["O", 0.4195, 0.2714, 0.6563], ["O", 0.8303, 0.7769, 0.8982], ["Al", 0.8044, 0.7358, 0.7361], ["O", 0.1112, 0.4342, 0.6318], ["O", 0.4371, 0.831, 0.8053], ["O", 0.4895, 0.215, 0.4381], ["O", 0.3666, 0.4574, 0.4605], ["O", 0.9173, 0.5374, 0.496], ["O", 0.5344, 0.649, 0.9308], ["Sc", 0.5426, 0.7105, 0.3851], ["Sc", 0.2068, 0.7188, 0.0596], ["Sc", 0.4429, 0.2955, 0.0862], ["O", 0.7391, 0.3486, 0.265], ["O", 0.7074, 0.8271, 0.3753], ["O", 0.1954, 0.1576, 0.7045], ["O", 0.5444, 0.062, 0.7286], ["Sc", 0.8507, 0.9613, 0.9763], ["O", 0.385, 0.5472, 0.7199], ["O", 0.1975, 0.7065, 0.6261], ["O", 0.7026, 0.3429, 0.5549], ["Sc", 0.9537, 0.4609, 0.9658], ["Sc", 0.7355, 0.1923, 0.173], ["O", 0.3479, 0.9658, 0.6275], ["O", 0.0632, 0.9849, 0.4715], ["Sc", 0.0618, 0.2916, 0.7544], ["O", 0.8519, 0.8028, 0.5946], ["Al", 0.6538, 0.4172, 0.9753], ["O", 0.2201, 0.193, 0.0725], ["O", 0.3029, 0.0027, 0.361], ["Al", 0.5053, 0.6189, 0.0931], ["O", 0.0464, 0.1641, 0.8911], ["O", 0.9648, 0.3131, 0.4348], ["Sc", 0.5983, 0.1837, 0.5837], ["O", 0.7793, 0.5006, 0.0196], ["O", 0.3026, 0.8873, 0.0888], ["O", 0.0197, 0.3472, 0.087], ["O", 0.8479, 0.862, 0.1421], ["O", 0.5517, 0.4583, 0.0875], ["O", 0.2571, 0.9995, 0.8665], ["Sc", 0.6675, 0.8862, 0.1915], ["O", 0.6587, 0.0597, 0.2786], ["O", 0.8667, 0.0242, 0.3556], ["O", 0.9901, 0.7638, 0.3993], ["O", 0.4175, 0.1316, 0.1826], ["O", 0.7306, 0.5923, 0.7072], ["Sc", 0.4201, 0.3932, 0.7995], ["Sc", 0.8024, 0.4094, 0.4273], ["Sc", 0.8253, 0.694, 0.4388], ["Sc", 0.8292, 0.6885, 0.0755], ["O", 0.171, 0.7264, 0.8756], ["O", 0.5111, 0.5778, 0.2647], ["Al", 0.1091, 0.0358, 0.8175], ["Sc", 0.3282, 0.0521, 0.028], ["O", 0.3168, 0.3582, 0.2083], ["Al", 0.7253, 0.988, 0.4242], ["O", 0.6465, 0.708, 0.1228], ["Al", 0.006, 0.7631, 0.8887], ["O", 0.7701, 0.0895, 0.5522], ["O", 0.0213, 0.9243, 0.9213], ["O", 0.2428, 0.2202, 0.4523], ["Al", 0.816, 0.1217, 0.7047], ["Sc", 0.1978, 0.3942, 0.0556], ["O", 0.3456, 0.699, 0.3845], ["Sc", 0.0353, 0.1682, 0.0743], ["O", 0.9778, 0.688, 0.7464], ["O", 0.6461, 0.2572, 0.0226], ["Sc", 0.6275, 0.1205, 0.8862], ["O", 0.4438, 0.1629, 0.9222], ["O", 0.4982, 0.8658, 0.2745], ["O", 0.3604, 0.6615, 0.1268], ["O", 0.3533, 0.3906, 0.9619], ["Sc", 0.5548, 0.6291, 0.7426], ["O", 0.1115, 0.9279, 0.6949], ["O", 0.1675, 0.5515, 0.1492], ["O", 0.8632, 0.607, 0.2407], ["Sc", 0.1262, 0.5782, 0.7492], ["Sc", 0.3368, 0.6139, 0.5488], ["Al", 0.0479, 0.4453, 0.4871], ["O", 0.8628, 0.116, 0.0814], ["O", 0.123, 0.4449, 0.8817], ["O", 0.0867, 0.0861, 0.2374], ["Sc", 0.7541, 0.4098, 0.7165], ["O", 0.7066, 0.2282, 0.753], ["O", 0.4993, 0.7116, 0.5708], ["O", 0.5771, 0.9948, 0.495], ["Sc", 0.5215, 0.8948, 0.6435]]}, "run_times": ["r²SCAN and HSE06 on the channel's crystal in our DFT code (8 atoms): 26 s on 16 vCPUs (Intel Xeon).", "melt and quench of the insulator on the channel with PET-MAD, 10 runs (229 atoms): 603 to 1,257 s each on 16 vCPUs (AMD EPYC, Intel Xeon).", "r²SCAN relaxation of the stack in our DFT code, 10 runs (229 atoms): 97 to 356 s each on 16 vCPUs (AMD EPYC, Intel Xeon).", "melt, quench and vibrations of the glass with PET-MAD, on its energy's gradient, 6 runs (110 atoms): 2,398 to 2,670 s each on 4 vCPUs (Intel Xeon).", "r²SCAN relaxation of the glass in our DFT code, 6 runs (110 atoms): 68 to 309 s each on 16 vCPUs (AMD EPYC, Intel Xeon).", "levels of the glass in our DFT code, once with HSE06 and twice with dielectric-dependent PBE0, 6 runs (110 atoms): 219 to 771 s each on 16 vCPUs (AMD EPYC, Intel Xeon)."]}